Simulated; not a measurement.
{"material": "amorphous Hf₀.₆Pr₀.₄O₁.₃₁N₀.₃₃ on monolayer MoSe₂", "family": "amorphous insulators on monolayer channels", "design": {"channel": "MoSe2", "host": "Hf", "guest": "Pr", "share": 0.4, "nitrogen": 0.2}, "what": "one cell of amorphous Hf₀.₆Pr₀.₄O₁.₃₁N₀.₃₃", "formula": "Hf23Pr15N13O49", "method": "Quenched from the melt with the learned potential PET-MAD, which also gave the vibrations, and relaxed with its cell in r²SCAN (our DFT code). The gap with vibrations is from one snapshot, so its difference from the gap at rest is noisy. A gap is at Γ. It passes over one filled level for every 20 anions, and up to as many empty ones that are spread over fewer than ten atoms. The optical permittivity is from r²SCAN in VASP.", "check_against_measurements": {"summary": "This method failed its check, against 20 barriers for holes by photoemission on MoS₂ and WS₂ of one or more layers. A change of insulator was 1.31 eV off (root mean square), where 0.5 was allowed and predicting no change gives 1.28. The values were 1.0 eV off, and the worst, one each of TiO₂ and ZnO, 2.5 eV. Three changes of channel on silica were 0.95 eV off, against 0.57. Six conduction edges by internal photoemission were from 0.4 eV too low to 1.4 eV too high. These figures are from before hydrogen was tethered to the anions in the melt. The channel's gap, which the barrier for electrons subtracts, is unchecked, as are the density, the permittivity and the bonds.", "properties": {}}, "known_limit": "Where our DFT code holds a lanthanide's 4f shell in the core, it uses pslibrary's PAW files with an added f projector. That projector was set by agreement with VASP, so a repeat in VASP isn't wholly independent.", "caveats": ["The learned potential treated Pr as La. DFT has Pr with its 4f shell in the core, so the edges leave out any 4f levels.", "By our own rule, a cell is partly crystallised if its cations' strongest Bragg peak is over half a perfect crystal's. Glassy ones have 0.15 to 0.4 of it, and some lie between.", "The hybrid's gaps of these glasses can miss those of real films by about 2 eV either way. Silica's is 9.9 eV against a measured 8.9 (Afanas'ev and Stesmans, 2000)."], "quench_ps": 13.8, "partly_crystallised": false, "density_g_cm3": 7.848, "optical_permittivity_zz": 4.55, "gap_ev": {"r2scan": 3.398, "hse06": 4.187, "dielectric_dependent_pbe0": 4.681, "dielectric_dependent_pbe0_with_vibrations": 4.51}, "cations": {"Hf": {"anions_around": 5.739, "median_bond_angstrom": 2.105}, "Pr": {"anions_around": 6.533, "median_bond_angstrom": 2.472}}, "largest_force_left_ev_angstrom": 0.201, "structure_from_learned_potential": {"lattice_angstrom": [[11.559, 0.0, 0.0], [0.0, 11.559, 0.0], [0.0, 0.0, 11.559]], "sites_fractional": [["Pr", 0.548, 0.5272, 0.6415], ["Pr", 0.0337, 0.6201, 0.2665], ["O", 0.6396, 0.6547, 0.9909], ["Hf", 0.036, 0.1718, 0.4519], ["Hf", 0.73, 0.0617, 0.0704], ["O", 0.8439, 0.1315, 0.7573], ["Pr", 0.4358, 0.545, 0.928], ["Hf", 0.7742, 0.8014, 0.2807], ["O", 0.5425, 0.3907, 0.0305], ["O", 0.5256, 0.77, 0.5986], ["Pr", 0.8397, 0.7463, 0.9623], ["N", 0.7386, 0.9902, 0.2283], ["O", 0.323, 0.9223, 0.5817], ["Hf", 0.8771, 0.2223, 0.9086], ["O", 0.874, 0.7155, 0.1675], ["O", 0.6033, 0.5502, 0.2207], ["N", 0.7016, 0.1545, 0.5151], ["Pr", 0.0768, 0.5005, 0.9326], ["O", 0.3732, 0.985, 0.3361], ["O", 0.2254, 0.6876, 0.2051], ["Hf", 0.3058, 0.0651, 0.4779], ["Hf", 0.5573, 0.7481, 0.4324], ["Pr", 0.595, 0.9821, 0.6381], ["N", 0.065, 0.3289, 0.3615], ["O", 0.8975, 0.072, 0.0075], ["O", 0.1375, 0.7694, 0.4002], ["N", 0.8875, 0.8721, 0.3965], ["O", 0.367, 0.2171, 0.3808], ["Hf", 0.2405, 0.3421, 0.3916], ["O", 0.0767, 0.7257, 0.9484], ["Pr", 0.1286, 0.2376, 0.7352], ["O", 0.2502, 0.5741, 0.991], ["Hf", 0.5425, 0.9664, 0.2754], ["O", 0.4983, 0.3824, 0.8051], ["Hf", 0.7878, 0.0329, 0.4011], ["Hf", 0.2537, 0.8534, 0.3018], ["Pr", 0.1276, 0.0468, 0.0215], ["Pr", 0.157, 0.5714, 0.617], ["O", 0.4077, 0.6264, 0.7471], ["Hf", 0.9109, 0.9811, 0.7088], ["O", 0.2002, 0.2098, 0.5341], ["O", 0.4693, 0.8918, 0.7995], ["Pr", 0.9486, 0.3012, 0.1916], ["Hf", 0.5492, 0.228, 0.4434], ["Hf", 0.6668, 0.5034, 0.3769], ["Hf", 0.3805, 0.7965, 0.6938], ["O", 0.0206, 0.8418, 0.6349], ["O", 0.9063, 0.1506, 0.3329], ["O", 0.2876, 0.1419, 0.055], ["N", 0.9559, 0.2819, 0.5789], ["O", 0.1895, 0.895, 0.1456], ["O", 0.7189, 0.6265, 0.724], ["O", 0.8613, 0.5441, 0.9285], ["N", 0.7291, 0.6791, 0.4033], ["N", 0.563, 0.1517, 0.7909], ["O", 0.4067, 0.7359, 0.0167], ["O", 0.4542, 0.121, 0.5676], ["Hf", 0.042, 0.8972, 0.4702], ["Hf", 0.1027, 0.8407, 0.8085], ["O", 0.7741, 0.8952, 0.6533], ["N", 0.5205, 0.5721, 0.4475], ["Pr", 0.7212, 0.4838, 0.0872], ["O", 0.5588, 0.1344, 0.2885], ["N", 0.7646, 0.4347, 0.5547], ["N", 0.632, 0.9188, 0.426], ["O", 0.9708, 0.572, 0.7114], ["Pr", 0.3963, 0.5655, 0.2841], ["O", 0.3086, 0.1757, 0.7852], ["O", 0.5785, 0.3552, 0.3335], ["O", 0.0356, 0.2805, 0.9356], ["O", 0.9267, 0.858, 0.8346], ["O", 0.5009, 0.3422, 0.5701], ["O", 0.6018, 0.7894, 0.2203], ["O", 0.5734, 0.146, 0.0266], ["O", 0.2301, 0.8957, 0.9206], ["O", 0.1719, 0.4283, 0.755], ["O", 0.4043, 0.7656, 0.3412], ["O", 0.9945, 0.574, 0.4694], ["Hf", 0.6161, 0.2795, 0.9086], ["Hf", 0.4458, 0.242, 0.7056], ["O", 0.8357, 0.4338, 0.3057], ["N", 0.7695, 0.2632, 0.0397], ["O", 0.9456, 0.0432, 0.5438], ["N", 0.1467, 0.0183, 0.3991], ["Hf", 0.5632, 0.8015, 0.0539], ["O", 0.4817, 0.949, 0.1073], ["Hf", 0.9206, 0.4198, 0.4635], ["Hf", 0.7867, 0.2623, 0.6311], ["Pr", 0.4362, 0.2463, 0.1702], ["Hf", 0.2333, 0.7479, 0.0379], ["N", 0.7637, 0.3375, 0.8051], ["O", 0.0134, 0.4784, 0.1287], ["O", 0.2645, 0.4945, 0.4584], ["O", 0.3042, 0.3901, 0.2379], ["Hf", 0.8238, 0.5031, 0.7633], ["O", 0.6946, 0.905, 0.9916], ["O", 0.0752, 0.0215, 0.7948], ["Pr", 0.4198, 0.043, 0.9231], ["Pr", 0.8396, 0.7158, 0.5736], ["O", 0.212, 0.7411, 0.7206]]}, "structure_after_r2scan": {"lattice_angstrom": [[11.332, -0.07, -0.85], [-0.07, 11.705, -0.14], [-0.85, -0.14, 11.527]], "sites_fractional": [["Pr", 0.5246, 0.5189, 0.6162], ["Pr", 0.0418, 0.618, 0.2773], ["O", 0.632, 0.6661, 0.9508], ["Hf", 0.0463, 0.1747, 0.4463], ["Hf", 0.6864, 0.0441, 0.0597], ["O", 0.8416, 0.1311, 0.748], ["Pr", 0.3746, 0.5179, 0.902], ["Hf", 0.7672, 0.7947, 0.2731], ["O", 0.4484, 0.3884, 0.0505], ["O", 0.5115, 0.7836, 0.5852], ["Pr", 0.7796, 0.7663, 0.8594], ["N", 0.719, 0.9802, 0.2202], ["O", 0.3033, 0.9326, 0.5996], ["Hf", 0.8256, 0.2354, 0.8992], ["O", 0.8728, 0.7047, 0.1851], ["O", 0.6107, 0.5315, 0.1952], ["N", 0.7202, 0.1388, 0.5114], ["Pr", 0.0494, 0.4732, 0.9569], ["O", 0.374, 0.9788, 0.3552], ["O", 0.2207, 0.6847, 0.2209], ["Hf", 0.3114, 0.0667, 0.4871], ["Hf", 0.5541, 0.7368, 0.4254], ["Pr", 0.6275, 0.9747, 0.6067], ["N", 0.0732, 0.3332, 0.3646], ["O", 0.8482, 0.1024, 0.0349], ["O", 0.1487, 0.7767, 0.4125], ["N", 0.8953, 0.8749, 0.4034], ["O", 0.3677, 0.2135, 0.3916], ["Hf", 0.2568, 0.3453, 0.4084], ["O", 0.0726, 0.6878, 0.9501], ["Pr", 0.1566, 0.2442, 0.7326], ["O", 0.2365, 0.5478, 0.0349], ["Hf", 0.5278, 0.9447, 0.2615], ["O", 0.5022, 0.3878, 0.8167], ["Hf", 0.7921, 0.0301, 0.388], ["Hf", 0.2484, 0.8533, 0.3047], ["Pr", 0.072, 0.0391, 0.0152], ["Pr", 0.1802, 0.5596, 0.6365], ["O", 0.3935, 0.6179, 0.7167], ["Hf", 0.9435, 0.0, 0.7187], ["O", 0.2191, 0.2084, 0.5442], ["O", 0.4548, 0.8606, 0.8377], ["Pr", 0.9215, 0.293, 0.1773], ["Hf", 0.5605, 0.2164, 0.4446], ["Hf", 0.6691, 0.497, 0.3593], ["Hf", 0.3789, 0.7948, 0.69], ["O", 0.0268, 0.8563, 0.6478], ["O", 0.8979, 0.1522, 0.3275], ["O", 0.2595, 0.1239, 0.0534], ["N", 0.9841, 0.2861, 0.5737], ["O", 0.173, 0.8862, 0.145], ["O", 0.7133, 0.6363, 0.689], ["O", 0.8555, 0.5789, 0.9], ["N", 0.7251, 0.6764, 0.3913], ["N", 0.6321, 0.1849, 0.8466], ["O", 0.3912, 0.7003, 0.0219], ["O", 0.4799, 0.1146, 0.5825], ["Hf", 0.0629, 0.9058, 0.4837], ["Hf", 0.085, 0.7832, 0.8101], ["O", 0.7972, 0.8814, 0.6837], ["N", 0.5155, 0.5656, 0.418], ["Pr", 0.7644, 0.5453, 0.0781], ["O", 0.5394, 0.1127, 0.2965], ["N", 0.7961, 0.4447, 0.5484], ["N", 0.6425, 0.9034, 0.4173], ["O", 0.9858, 0.6289, 0.72], ["Pr", 0.4043, 0.5545, 0.2088], ["O", 0.353, 0.1798, 0.7855], ["O", 0.5822, 0.3408, 0.3402], ["O", 0.9995, 0.2628, 0.9936], ["O", 0.9633, 0.8962, 0.8678], ["O", 0.5711, 0.3234, 0.5969], ["O", 0.601, 0.7814, 0.1795], ["O", 0.55, 0.1642, 0.06], ["O", 0.2118, 0.8681, 0.9242], ["O", 0.1915, 0.4375, 0.7953], ["O", 0.4223, 0.7839, 0.2988], ["O", 0.0176, 0.575, 0.4774], ["Hf", 0.58, 0.3048, 0.9741], ["Hf", 0.5027, 0.2343, 0.7249], ["O", 0.8347, 0.4409, 0.3012], ["N", 0.7515, 0.3421, 0.0246], ["O", 0.981, 0.0537, 0.5567], ["N", 0.1438, 0.0228, 0.3931], ["Hf", 0.5399, 0.7942, 0.008], ["O", 0.4821, 0.9509, 0.0777], ["Hf", 0.9394, 0.4224, 0.4541], ["Hf", 0.8198, 0.2732, 0.622], ["Pr", 0.4015, 0.2347, 0.1795], ["Hf", 0.2213, 0.7341, 0.0515], ["N", 0.8614, 0.36, 0.7846], ["O", 0.979, 0.4848, 0.1303], ["O", 0.306, 0.4563, 0.5348], ["O", 0.301, 0.3978, 0.26], ["Hf", 0.8428, 0.5225, 0.7296], ["O", 0.6809, 0.9005, 0.9645], ["O", 0.0932, 0.0766, 0.815], ["Pr", 0.3526, 0.0274, 0.9176], ["Pr", 0.8577, 0.7279, 0.5561], ["O", 0.2152, 0.7391, 0.719]]}, "run_times": ["r²SCAN and HSE06 on the channel in our DFT code, 2 runs (3 to 12 atoms): 10 to 58 s each on 16 vCPUs (AMD EPYC).", "melt, quench and vibrations of the glass with PET-MAD, 6 runs (100 atoms): 880 to 1,924 s each on 4 vCPUs (AMD EPYC, Intel Xeon).", "r²SCAN relaxation of the glass in our DFT code, 6 runs (100 atoms): 159 to 1,098 s each on 16 vCPUs (AMD EPYC).", "levels of the glass in our DFT code, once with HSE06 and twice with dielectric-dependent PBE0, 6 runs (100 atoms): 478 to 856 s each on 16 vCPUs (AMD EPYC, Intel Xeon).", "melt and quench of the film with PET-MAD, 16 runs (130 atoms): 857 to 2,210 s each on 4 vCPUs (AMD EPYC, Intel Xeon).", "relaxation of the sheet on the film with PET-MAD and D3, 16 runs (166 atoms): 291 to 896 s each on 4 vCPUs (AMD EPYC, Intel Xeon).", "r²SCAN+rVV10 relaxation of the stack in our DFT code, 16 runs (166 atoms): 149 to 264 s each on 16 vCPUs (AMD EPYC, Intel Xeon)."]}